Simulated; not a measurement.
{"formula": "SrCa2In2Ge", "space_group": "Cmcm", "property": "plasma frequency and Fermi velocity", "method": {"name": "r²SCAN", "program": "The DFT code and BoltzTraP2 26.3.1", "known_error": "In our tests on 28 metals, its plasma frequencies missed the measured ones by 13% in the median and were mostly too high, most of all in the magnets Fe and FeSn, at 1.7 and 2.6 times the measured."}, "notes": ["BoltzTraP2 interpolated the bands from 700 irreducible k-points. The sums over the Fermi surface are at 300 K, without spin–orbit coupling. The plasma frequency is Drude's, unscreened. All electrons are taken to have one mean free path λ, which isn't calculated. Correlations that make electrons heavier are left out."], "values": {"plasma_frequency_eV": 2.76, "rms_fermi_velocity_1e5_m_per_s": 4.97, "resistivity_times_mean_free_path_1e-16_ohm_m2": 34.1, "lowest_plasma_frequency_eV": 1.33, "highest_plasma_frequency_eV": 4.37, "resistivity_times_mean_free_path_along_best_axis_1e-16_ohm_m2": 14.5, "resistivity_times_mean_free_path_along_worst_axis_1e-16_ohm_m2": 112}, "structure": {"cell": {"a": 4.571, "b": 11.782, "c": 13.56}, "sites": [["Sr", "4c", 0, 0.1554, 0.25], ["Ca", "8f", 0, 0.131, 0.5965], ["In", "8f", 0, 0.4198, 0.5823], ["Ge", "4c", 0, 0.4367, 0.25]], "relaxed_in": "r²SCAN", "starting_structure": "a calculated one from the Materials Project"}, "ground_state": {"method": "r²SCAN", "program": "dft", "energy_above_hull_meV_per_atom": 60, "magnetic_order": "none"}, "notes_on_the_results": {"notes": ["The plasma frequency is 4.37 eV along a, 1.41 along c and 1.33 along b, with a root mean square of 2.76. On their own k-mesh, these sums have 0.36 states per eV and atom at the Fermi level.", "The resistivity times λ is 14.5 × 10⁻¹⁶ Ω m² along a, 99.5 along b and 112 along c, with a harmonic mean of 34.1."]}, "run_times": {"this_property": ["r²SCAN single point with band energies, 7 runs (12 atoms, 180 k-points): from 12 s (bands at 50 k-points) to 40 s (bands at 320 k-points) on 16 vCPUs (AMD EPYC), summing to 3.4 min.", "BoltzTraP2, band interpolation and Boltzmann transport, 4 runs (12 atoms, 8 bands): from 3 s (50 irreducible k-points) to 4 s (700 irreducible k-points) on 4 vCPUs (AMD EPYC), summing to 13 s.", "Together these used 56 vCPU-minutes."]}}